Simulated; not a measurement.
{"formula": "GaPaI6", "space_group": "C2/m", "property": "Bader charges", "method": {"name": "r²SCAN+rVV10, with Bader's analysis of the density", "program": "our DFT code", "known_error": "In our tests on over 100 crystals, our DFT code's and VASP's mean charges of an element differed by 0.01 e in the median, and by about 0.3 e at most, in perchlorates, where our DFT code's match a calculation with all the electrons."}, "notes": ["A Bader charge is not an oxidation state: in a salt it's usually smaller, and in an alloy it also counts how the atoms share the space.", "Our own script averages the atoms' charges, and gives any maximum of the density on a bond between two like atoms of a non-metal or metalloid to those atoms.", "The values leave out spin–orbit coupling.", "The remaining notes are on the crystal's structure and ground state.", "Few compounds of Pa have been made, so a missing competing phase is likelier than usual.", "Where empty 5f levels set the gap, that in r²SCAN+rVV10 can be far narrower than a hybrid functional's, and we haven't tested it against measurement.", "With spin–orbit coupling a gap in r²SCAN+rVV10 is usually too narrow, so it needn't be nearer the real one than the gap without."], "structure": {"cell": {"a": 7.638, "b": 12.467, "c": 7.537, "beta": 107.49}, "sites": [["Ga", "2a", 0, 0, 0], ["Pa", "2d", 0, 0.5, 0.5], ["I", "4i", 0.2504, 0, 0.7292], ["I", "8j", 0.2277, 0.3352, 0.7434]], "relaxed_in": "r²SCAN+rVV10", "starting_structure": "a calculated one from the Alexandria database"}, "values": {"mean_charges_e": {"Ga": 0.6, "Pa": 2.12, "I": -0.45}, "mean_basin_volumes_Å3": {"Ga": 22.6, "Pa": 21.0, "I": 49.2}}, "ground_state": {"method": "r²SCAN+rVV10", "program": "our DFT code", "energy_above_hull_meV_per_atom": 29, "magnetic_order": "none"}, "run_times": {"this_property": ["Our DFT code, r²SCAN+rVV10 single point with Bader charges (8 atoms, 5×5×5 k-mesh): 76 s on 4 vCPUs (Intel Xeon)."]}}